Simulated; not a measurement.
{"formula": "Cs2TaI6", "space_group": "Fm-3m", "property": "Bader charges", "method": {"name": "r²SCAN+rVV10, with Bader's analysis of the density", "program": "our DFT code", "known_error": "In our tests on over 100 crystals, our DFT code's and VASP's mean charges of an element differed by 0.01 e in the median, and by about 0.3 e at most, in perchlorates, where our DFT code's match a calculation with all the electrons."}, "notes": ["A Bader charge is not an oxidation state: in a salt it's usually smaller, and in an alloy it also counts how the atoms share the space.", "Our own script averages the atoms' charges, and gives any maximum of the density on a bond between two like atoms of a non-metal or metalloid to those atoms.", "The values leave out spin–orbit coupling.", "The remaining notes are on the crystal's structure and ground state.", "Without a U, the gap in r²SCAN+rVV10 of a compound with moments on an open d shell can be several times too narrow.", "The magnetic orders were compared without spin–orbit coupling, which is strong on Ta, and can change which is lowest.", "r²SCAN+rVV10 can choose the wrong magnetic order, or give one to a crystal that really has none."], "caution": "The crystal's structure or ground state is in some doubt; see the notes after the results.", "structure": {"cell": {"a": 11.474}, "sites": [["Cs", "8c", 0.25, 0.25, 0.25], ["Ta", "4a", 0, 0, 0], ["I", "24e", 0.2436, 0, 0]], "relaxed_in": "r²SCAN+rVV10", "starting_structure": "a calculated one, made by putting other elements into a structure from the Materials Project or the Crystallography Open Database and relaxing it with the learned potential PET-OMat"}, "values": {"mean_charges_e": {"Cs": 0.83, "Ta": 1.74, "I": -0.57}, "mean_basin_volumes_Å3": {"Cs": 39.2, "Ta": 15.4, "I": 47.3}}, "ground_state": {"method": "r²SCAN+rVV10", "program": "our DFT code", "energy_above_hull_meV_per_atom": 0, "magnetic_order": "ferromagnetic"}, "notes_on_the_results": {"notes": ["The remaining notes are on the crystal's structure and ground state.", "A distortion to a lower symmetry strains the crystal by up to 0.5%, which is averaged out in the structure that is given."]}, "run_times": {"this_property": ["Our DFT code, r²SCAN+rVV10 single point with Bader charges (9 atoms, 5×5×5 k-mesh, spin-polarised): 30 s on 16 vCPUs (Intel Xeon)."]}}